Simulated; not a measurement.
{"title": "SiCl₂(g) → SiCl₂*, at the two atoms of one dimer (bare Ge and bare Ge) on otherwise H-covered Si(001)-2×1", "sort": "addition to dangling bonds", "process": "epitaxy on Si from the vapour, or its doping, pretreatment or contamination", "equation": "SiCl₂(g) → SiCl₂*", "surface": "H-covered Si(001)-2×1: rows of dimers, eight to a cell. Each dangling bond bears H, except at the reacting site. The site is the two atoms of one dimer (Ge and Ge), which are bare. What it costs to uncover a site isn't counted. In the equation, * marks a group on the surface.", "molecules": ["dichlorosilylene"], "series": [{"series": "addition to dangling bonds, as the reaction changes (crystal: Si; face: (001)-2×1; cover of the other sites: H; at the two atoms of one dimer (bare Ge and bare Ge))", "what_changes": "the reaction", "here": "SiCl₂(g) → SiCl₂*"}, {"series": "addition to dangling bonds, as the site's atoms change (reaction: SiCl₂(g) → SiCl₂*; crystal: Si; face: (001)-2×1; cover of the other sites: H; site: the two atoms of one dimer)", "what_changes": "the site's atoms", "here": "at the two atoms of one dimer (bare Ge and bare Ge)"}, {"series": "addition to dangling bonds, as the cover of the other sites changes (reaction: SiCl₂(g) → SiCl₂*; crystal: Si; face: (001)-2×1; at the two atoms of one dimer (bare Ge and bare Ge))", "what_changes": "the cover of the other sites", "here": "H"}, {"series": "addition to dangling bonds, as the face changes (reaction: SiCl₂(g) → SiCl₂*; crystal: Si; cover of the other sites: H; site's atoms: Ge and Ge)", "what_changes": "the face", "here": "(001)-2×1, at the two atoms of one dimer (bare Ge and bare Ge)"}], "method": {"slab": "The slab has 7 atomic layers, and was built at the bulk's r²SCAN+rVV10 lattice constants. Its lowest two layers are held, as is the underside's ending of H. The top's reconstruction and cover were chosen, and weren't tested against others. For this record DFT relaxed all but the 64 held atoms of the slab's 158 (Ge₂Si₁₁₀H₄₆), in a periodic cell of 15.37 by 15.37 Å at 90° (2.36 nm²) that is 27.5 Å high.", "dft": "Plane-wave PAW DFT in our DFT code, with a cutoff of 510 eV (around which the plane waves fade out), the single k-point (0.25, 0.25), Gaussian smearing of 0.02 eV and a dipole correction. Each gas is one molecule in a box, at the same cutoff. Structures were converged on r²SCAN+rVV10's own forces, to 0.03 eV/Å unless a doubt says otherwise, by our optimiser, in which a learned potential only chooses the next point. Each energy is then a single point with a search for lower electronic states, magnetic ones included. The values in HSE06-D3(BJ), rev-vdW-DF2 and RPBE are such single points on r²SCAN+rVV10's structures, and not those methods' own minima or saddles. RPBE has no dispersion term, so can put a state that dispersion binds, as it does a large adsorbed molecule, far too high.", "search": "Paths were searched with the potential PET-MAD (PET-MAD-S 1.6, learned from r²SCAN without spin), with D3(BJ) added. From 1 choice of reacting atoms it relaxed 95 poses with the bonds half made, tried to climb from 1 of them to saddles, and drove the bonds from 10 other starts, and found 8 paths, repeats included. 3 of the lowest paths were then tried in DFT. The record gives one that runs downhill from the gas if there is one, and otherwise the lowest, preferring those without side reactions. A lower path, or another reaction altogether, may exist. Any barrier between the gas and the path's start wasn't searched for in DFT.", "clusters": "A value “on a cluster” is the slab's in HSE06-D3(BJ), plus the named method's less HSE06-D3(BJ)'s on H12Cl2Ge2Si8, which is cut from each structure around the reacting atoms, with H on its 12 cut bonds. A gas is its own cluster. Those runs are our DFT code's, all-electron and scalar-relativistic, with the functionals in x2c-TZVPPall with added diffuse functions, and with no counterpoise correction. Whatever the cluster leaves out, such as most of a molecule's binding by dispersion, stays the hybrid's. As a test of the cut, the change from r²SCAN+rVV10 to HSE06-D3(BJ) in the reaction energy differs by 0.03 eV between cluster and slab, or 1% of that value.", "zero_point_terms": "They are harmonic, from the vibrations of 9 atoms at and around the reacting bonds, with all the others held. Each is for r²SCAN+rVV10's own states, and needn't suit a method whose value is between others.", "warnings": "The optimiser's points go through the program's interface for dynamics, which can warn of a trajectory's energy whenever the search jumps to an unrelated structure. A real change of electronic state at a given structure shows against its single point, and is then listed as a doubt."}, "known_errors": ["This sort of step missed our check against measurements. Against the measured activation energy of acetylene's sticking on Si(001), with zero-point terms added and the lowest of our mechanisms, r²SCAN+rVV10 was 0.50 eV too low (311% of its size). On the same structures the error was 0.48 eV (302%) in HSE06-D3(BJ), 0.41 eV (255%) in rev-vdW-DF2, 0.01 eV (6%) in RPBE. An apparent activation energy of sticking is only a rough measure of the saddle's energy from the gas.", "In 94 random steps of this kind, a second search with two to four times the tries found a path more than 0.1 eV lower, or one with no barrier, in 6, where barriers averaged 1.0 eV. Six slower ones hadn't ended, and neither search can find a mechanism that wasn't among its routes.", "On our structures, mostly of non-metals, VASP's single points repeated 133 of r²SCAN+rVV10's barriers to 0.008 eV on average (1% of their mean size), and 159 reaction energies to 0.012 eV (1%). A finer k-mesh moved such values by under 0.01 eV on average (under 1%), and by 0.17 eV at most.", "Energies are electronic ones, extrapolated to no smearing, with no zero-point, thermal or entropy terms and no spin–orbit coupling. They hold for this slab and coverage, and the slab's size wasn't varied for this case."], "reacting_bonds": {"site_and_mechanism": "the Si atom bridges the two sites", "bonds_to_form": ["Si159–Ge11", "Si159–Ge12"]}, "outcome": "No barrier was found along this path. DFT followed it downhill to the reacted state. It starts 1.34 eV below the reactants apart, with the gas's nearest atom 2.3 Å from one of the surface's. That took a rough scan of the bonds' lengths out of a shallow minimum, which rose by no more than 0.01 eV. The gas can also stay whole, as the adsorbed complex, and the barrier from that is unknown.", "values": [{"quantity": "barrier from the path's start to its end", "definition": "No saddle was found, in r²SCAN+rVV10. The other methods didn't test that.", "eV": {"r²SCAN+rVV10": 0.0}}, {"quantity": "adsorption energy, with a bond of the step's already formed", "definition": "The energy of the adsorbed complex less that of the reactants apart. In that state Ge11–Si159 formed already, so the step has begun. Only places near the reacting sites were searched.", "eV": {"r²SCAN+rVV10": -1.37, "HSE06-D3(BJ)": -1.51, "rev-vdW-DF2": -1.15, "RPBE": -0.43, "ωB97M-V on a cluster": -1.22}, "agreement": "The slab's 3 methods with dispersion agree on the sign, and span 0.36 eV, or 26% of r²SCAN+rVV10's value. RPBE, without dispersion, has the same sign as r²SCAN+rVV10.", "zero_point_term_to_add_eV": {"r²SCAN+rVV10": 0.04}}, {"quantity": "reaction energy", "definition": "The energy of the path's end less that of the reactants apart. It's negative where the step releases energy. The product is the minimum in which this path ends, and may not be the lowest.", "eV": {"r²SCAN+rVV10": -2.49, "HSE06-D3(BJ)": -2.5, "rev-vdW-DF2": -1.96, "RPBE": -1.38, "ωB97M-V on a cluster": -2.16}, "agreement": "The slab's 3 methods with dispersion agree on the sign, and span 0.54 eV, or 22% of r²SCAN+rVV10's value. RPBE, without dispersion, has the same sign as r²SCAN+rVV10.", "zero_point_term_to_add_eV": {"r²SCAN+rVV10": 0.07}}], "states": {"about": "All of these are r²SCAN+rVV10's, unless a key names another method. An atom's number is its place in the cell, and a bonded neighbour is any atom within about 1.3 times the sum of the covalent radii, which at a saddle can be a mere contact. Energies count from the surface before the step, with any arriving gas far away. Bader's charges are left out where their basins were doubtful, and on a slab with covalent bonds between like atoms, where their signs can mislead. Löwdin's are on another scale, and are too positive by the electrons that their orbitals miss, as their mean shows. A slab's gap and edges are those of the whole thin slab at its k-points, surface states and underside included, so they aren't the material's own. Those points omit Γ, so they can overstate even the slab's gap, and serve only to compare states. Where a molecule has no bound empty level, its LUMO is a state of its box. The dipole is the whole cell's, and is positive where its positive end is on top.", "in_order": [{"state": "the surface before the step", "is": "a minimum", "bonded_neighbours_Å": {"Ge11": "Si23 2.38, Si27 2.38, Ge12 2.48", "Ge12": "Si24 2.47, Si28 2.47, Ge11 2.48"}, "loewdin_charges_e": {"Ge11": 0.19, "Ge12": -0.16, "mean of all atoms": 0.04}, "gap_eV": {"r²SCAN+rVV10": 1.22, "HSE06-D3(BJ)": 1.64}, "band_edges_from_the_vacuum_eV": {"r²SCAN+rVV10": {"highest_filled": -5.28, "lowest_empty": -4.06}, "HSE06-D3(BJ)": {"highest_filled": -5.48, "lowest_empty": -3.83}}, "dipole_e_Å": 0.16}, {"state": "the arriving gas", "is": "a molecule of SiCl₂", "bonded_neighbours_Å": {"Si159": "Cl160 2.08, Cl161 2.08"}, "loewdin_charges_e": {"Si159": 0.6, "mean of all atoms": 0.06}, "homo_lumo_gap_eV": {"r²SCAN+rVV10": 3.3, "HSE06-D3(BJ)": 4.12}}, {"state": "the adsorbed complex", "is": "a minimum off the path, the lowest that was found with the gas whole, which may lie at another site", "energy_eV": -1.37, "lengths_Å": {"Si159–Ge11": 2.33, "Si159–Si23": 3.58}, "bonded_neighbours_Å": {"Ge11": "Si159 2.33, Si23 2.42, Si27 2.42, Ge12 2.63", "Si23": "Si39 2.35, Si7 2.35, Si38 2.38, Ge11 2.42", "Si159": "Cl161 2.03, Cl160 2.03, Ge11 2.33"}, "loewdin_charges_e": {"Ge11": -0.09, "Si23": 0.05, "Si159": 0.82, "mean of all atoms": 0.04}, "gap_eV": {"r²SCAN+rVV10": 0.97, "HSE06-D3(BJ)": 1.39}, "dipole_e_Å": 0.36}, {"state": "the path's start", "is": "a minimum", "energy_eV": -1.34, "lengths_Å": {"Si159–Ge11": 2.33, "Si159–Ge12": 3.96}}, {"state": "the path's end", "is": "a minimum", "energy_eV": -2.49, "lengths_Å": {"Si159–Ge11": 2.34, "Si159–Ge12": 2.34}, "bonded_neighbours_Å": {"Ge11": "Si159 2.34, Si23 2.38, Si27 2.38, Ge12 2.70", "Ge12": "Si159 2.34, Si28 2.38, Si24 2.38, Ge11 2.70", "Si159": "Cl160 2.05, Cl161 2.05, Ge11 2.34, Ge12 2.34"}, "loewdin_charges_e": {"Ge11": -0.14, "Ge12": -0.14, "Si159": 0.76, "mean of all atoms": 0.04}, "gap_eV": {"r²SCAN+rVV10": 1.84, "HSE06-D3(BJ)": 2.21}, "dipole_e_Å": 0.06}]}, "structures": {"about": "Positions in Å of the reacting groups and the atoms that hold them, with the vacuum along +z. The slab is periodic in its plane, so two bonded atoms may be printed a cell apart. The minima and saddles are r²SCAN+rVV10's.", "the path's start": "Ge11 8.57 7.71 14.83; Ge12 11.11 7.68 15.44; Si23 7.80 5.69 13.73; Si24 11.42 5.83 13.82; Si27 7.79 9.68 13.72; Si28 11.41 9.53 13.82; Si159 7.42 7.69 16.85; Cl160 7.61 6.29 18.30; Cl161 6.22 9.16 17.57", "the path's end": "Ge11 8.26 7.69 14.98; Ge12 10.96 7.69 14.99; Si23 7.79 5.70 13.77; Si24 11.43 5.70 13.77; Si27 7.79 9.67 13.77; Si28 11.43 9.67 13.77; Si159 9.61 7.69 16.89; Cl160 9.61 6.01 18.07; Cl161 9.61 9.36 18.07"}, "run_times": ["relaxations with the learned potential PET-MAD and D3(BJ) (158 atoms): 49 s on 8 vCPUs (AMD EPYC).", "search for the step's paths with the learned potential PET-MAD and D3(BJ) (161 atoms): 1,509 s on 16 vCPUs (AMD EPYC).", "r²SCAN+rVV10 relaxation in our DFT code, with the learned potential PET-MAD choosing the steps, 4 runs (158 to 161 atoms): 65 to 268 s each on 16 vCPUs (AMD EPYC).", "r²SCAN+rVV10 single point in our DFT code, with a search for lower electronic states, 6 runs (158 to 161 atoms): 97 to 510 s each on 16 vCPUs (AMD EPYC, Intel Xeon).", "r²SCAN+rVV10 relaxation of a molecule in our DFT code, with the learned potential PET-MAD choosing the steps (3 atoms): 15 s on 8 vCPUs (AMD EPYC).", "r²SCAN+rVV10 single point of a molecule in our DFT code, with a search for lower electronic states (3 atoms): 24 s on 8 vCPUs (AMD EPYC).", "r²SCAN+rVV10 search for saddles and their ends in our DFT code, with the learned potential PET-MAD choosing the steps (161 atoms): 8,610 s on 16 vCPUs (Intel Xeon).", "rev-vdW-DF2 single point of a molecule in our DFT code, with a search for lower electronic states (3 atoms): 11 s on 8 vCPUs (AMD EPYC).", "RPBE single point of a molecule in our DFT code, with a search for lower electronic states (3 atoms): 6 s on 8 vCPUs (AMD EPYC).", "HSE06-D3(BJ) single point of a molecule in our DFT code, with a search for lower electronic states (3 atoms): 16 s on 8 vCPUs (AMD EPYC).", "rev-vdW-DF2 single point in our DFT code, with a search for lower electronic states (158 atoms): 64 s on 16 vCPUs (AMD EPYC).", "RPBE single point in our DFT code, with a search for lower electronic states (158 atoms): 59 s on 16 vCPUs (AMD EPYC).", "HSE06-D3(BJ) single point in our DFT code, with a search for lower electronic states (158 atoms): 24 s on one H200.", "rev-vdW-DF2 single points on 2 structures in our DFT code, with a search for lower electronic states (161 atoms): 193 s on 16 vCPUs (AMD EPYC).", "RPBE single points on 2 structures in our DFT code, with a search for lower electronic states (161 atoms): 175 s on 16 vCPUs (Intel Xeon).", "HSE06-D3(BJ) single points on 2 structures in our DFT code, with a search for lower electronic states (161 atoms): 46 s on one H200.", "r²SCAN+rVV10 force constants by finite differences in our DFT code, 3 runs (158 to 161 atoms): 391 to 798 s each on 16 vCPUs (AMD EPYC).", "r²SCAN+rVV10 force constants by finite differences in our DFT code (3 atoms): 42 s on 8 vCPUs (AMD EPYC).", "single points of a molecule or a capped cluster in HSE06-D3(BJ), ωB97M-V, r²SCAN+rVV10, in a triple-zeta basis, in our DFT code, 4 runs (3 to 24 atoms): 6 to 58 s each on 8 vCPUs (AMD EPYC)."]}